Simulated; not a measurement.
{"formula": "Zr3Fe4Ge2", "space_group": "P-62m", "property": "Bader charges", "method": {"name": "r²SCAN, with Bader's analysis of the density", "program": "our DFT code", "known_error": "In our tests on over 100 crystals, our DFT code's and VASP's mean charges of an element differed by 0.01 e in the median, and by about 0.3 e at most, in perchlorates, where our DFT code's match a calculation with all the electrons."}, "notes": ["Sites are numbered by element in the order of the structure's list, and are given only where an element's atoms differ by 0.05 e or more.", "A Bader charge is not an oxidation state: in a salt it's usually smaller, and in an alloy it also counts how the atoms share the space.", "Our own script averages the atoms' charges, and gives any maximum of the density on a bond between two like atoms of a non-metal or metalloid to those atoms.", "Electrons between the atoms, as in an electride, count as an atom's unless the density has a maximum there.", "The remaining notes are on the crystal's structure and ground state.", "r²SCAN puts the magnetic metals Cr, Fe and Co too low in energy beside many of their compounds, so one that has been made can seem unstable, most of all where that element is among its competing phases.", "r²SCAN can give a metal moments that are too large, or that the real one lacks, and can choose the wrong order."], "structure": {"cell": {"a": 6.782, "c": 3.639}, "sites": [["Zr", "3f", 0.407, 0, 0], ["Fe", "1a", 0, 0, 0], ["Fe", "3g", 0.7571, 0, 0.5], ["Ge", "2d", "1/3", "2/3", 0.5]], "relaxed_in": "r²SCAN", "starting_structure": "a calculated one from the Alexandria database"}, "values": {"mean_charges_e": {"Zr": 1.48, "Fe": -0.34, "Ge": -1.54}, "charges_of_unlike_sites_e": {"Fe1": -0.67, "Fe2": -0.23}, "mean_basin_volumes_Å3": {"Zr": 14.3, "Fe": 15.1, "Ge": 20.9}}, "ground_state": {"method": "r²SCAN", "program": "our DFT code", "energy_above_hull_meV_per_atom": 65, "magnetic_order": "antiferromagnetic"}, "run_times": {"this_property": ["Our DFT code, r²SCAN single point with Bader charges (18 atoms, 300 k-points, spin-polarised): 2.3 min on 16 vCPUs (Intel Xeon)."]}}